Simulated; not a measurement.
{"formula": "Ag2Ga5", "space_group": "R-3m", "property": "relaxed structure and formation energy", "method": {"name": "r²SCAN", "program": "dft", "known_error": "On alloys and other crystals with few anions or none in our tests, it missed measured formation enthalpies by 0.05 eV per atom and volumes by 1.5% on average. Its competing phases and elements may have used any of our builds. Put on one zero, their energies agreed within 0.13 meV per atom in nine of ten, but about one magnetic run in fifty ended in another state."}, "notes": ["The hull is built from a list of measured and predicted phases of these elements, in the same method. Most of those were relaxed by a learned potential and then loosely by DFT, which in a few left the potential's cell as it was.", "In our tests the cohesive energies of 22 transition metals missed by 0.4 eV per atom on average, and a compound carries its elements' errors in proportion.", "The states at the Fermi level are averaged over about 0.1 eV.", "A label such as Ga1 counts that element's sites, in the structure's order.", "The formation energy is relative to fcc Ag and α-Ga."], "values": {"formation_energy_eV_per_atom": 0.163, "energy_above_hull_meV_per_atom": 168, "cohesive_energy_eV_per_atom": 2.69, "band_gap_eV": 0.0, "states_at_fermi_level_per_eV_per_atom": 0.34, "unenhanced_sommerfeld_coefficient_mJ_per_K2_per_mol_of_atoms": 0.81, "density_g_per_cm3": 7.49, "volume_Å3_per_atom": 17.87, "magnetic_order": "none", "dimensions_of_bonding": 3, "is_polar": false, "nearest_neighbours_Å": {"Ag–Ga": 2.71, "Ga–Ga": 2.78}, "neighbours": {"Ag": "11 Ga (5 at 2.71 to 2.88 and 6 at 3.24 to 3.34 Å) and 3 Ag at 2.91 Å", "Ga1": "2 Ag at 2.71 Å and 12 Ga (6 at 2.90 and 6 at 3.28 Å)", "Ga2": "4 Ag (1 at 2.75 and 3 at 3.24 Å) and 7 Ga (1 at 2.78, 3 at 2.86 and 3 at 2.90 Å)", "Ga3": "8 Ga (5 at 2.78 to 2.86 and 3 at 3.28 Å) and 3 Ag at 2.88 Å"}, "lowest_mixture_of_other_formulas": [{"formula": "Ga", "share_of_atoms": 0.619}, {"formula": "Ag3Ga", "space_group": "R3", "share_of_atoms": 0.381, "formation_energy_eV_per_atom": -0.014, "structure_is_by_analogy": true}], "energy_above_that_mixture_meV_per_atom": 168}, "structure": {"cell": {"a": 4.737, "c": 19.309}, "sites": [["Ag", "6c", 0, 0, 0.1406], ["Ga", "3a", 0, 0, 0], ["Ga", "6c", 0, 0, 0.283], ["Ga", "6c", 0, 0, 0.4269]], "relaxed_in": "r²SCAN", "before_relaxation": {"source": "a calculated one from the Alexandria database", "space_group": "R-3m", "cell": {"a": 4.907, "c": 18.903}, "sites": [["Ag", "6c", 0, 0, 0.1426], ["Ga", "3a", 0, 0, 0], ["Ga", "6c", 0, 0, 0.2861], ["Ga", "6c", 0, 0, 0.4273]]}}, "notes_on_the_results": {"notes": ["DFT reaches this structure both by itself and after a learned potential has taken the relaxation's first steps. No distortion of lower symmetry was looked for, except any that an order of spins or orbitals brings, so the crystal may be unstable against one.", "Another structure of this formula, one from Alexandria in space group C2/m, lies 43 meV per atom below the crystal. That structure has a formation energy of 0.119 eV per atom and 17.4 Å³ per atom, and is listed with 7 atoms in its primitive cell. On its own mesh of k-points, that structure's gap is zero in r²SCAN.", "No moments survive from a start with parallel spins."]}, "run_times": {"relaxation_and_ground_state": ["The learned potential PET-MAD, first guess at the structure, which DFT may not use (7 atoms): 14 s on 4 vCPUs (AMD EPYC).", "r²SCAN single point, 5 runs (7 atoms): from 8 s (108 k-points, spin-polarised) to 14 s (864 k-points) on 4 vCPUs (Intel Xeon), summing to 51 s.", "r²SCAN relaxation, 3 runs (7 atoms): from 19 s (196 k-points, 5 steps) to 32 s (320 k-points, 11 steps) on 4 vCPUs (Intel Xeon), summing to 77 s.", "r²SCAN relaxation (7 atoms, 864 k-points, 6 steps): 16 s on 16 vCPUs (Intel Xeon).", "r²SCAN single point with band energies (7 atoms, 392 k-points, bands at 168 k-points): 32 s on 4 vCPUs (Intel Xeon).", "Together these used 16 vCPU-minutes."]}}